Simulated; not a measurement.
{"formula": "YAl3N4", "space_group": "Cm", "property": "point defect", "of": {"defect": "interstitial Ru"}, "method": {"name": "HSE06 supercell at one k-point, with the atoms relaxed from where r²SCAN left them after a search in PBEsol, and corrected for its size", "program": "VASP 6.6.1, with our DFT code for the band gap and the permittivities, and pydefect 0.10.1 for the correction", "known_error": "Twelve levels of V to Ni in five semiconductors, none an oxide or halide, lay 0.2 eV too near the valence band on average and up to 0.75; those tests had no relaxation in the hybrid and no 4d or 5d guest. This method failed a later check on impurities of many sorts, though it would have passed without the cases in Ge. It missed 11 of 52 measured levels, and we allowed at most a fifth. With each missed one put at a band edge, it was off by 17% of the gap on average, and a guess of mid-gap by 24%. That leaves out 54 more, which it hadn't settled or hadn't been run for. Of the 33 in hosts other than Ge it missed 2, and was off by 9%, against that guess's 24%."}, "notes": ["Charges from +4 to −4 were calculated, in a supercell of 72 atoms whose images lie 9.8 Å apart. There, at one mean-value k-point, away from Γ, VASP relaxed 91 defect structures with PBEsol, and then, with r²SCAN, the best at each charge that the defect held. A relaxation stops, often at its first step in the second functional, once it is predicted to gain under 4 meV more in the first or 8 meV in the second, and that gain is counted. One that runs out of steps may have up to 50 meV left. The size correction (after Kumagai and Oba) uses a static permittivity of 9.6 to 11.5 by axis.", "Each charge's spin was chosen at a k-point that splits degenerate levels, and in PBEsol unless another came close there, so a higher one may be the true one. Only its likeliest places were calculated, so a lower one may have been missed. Only the nearest neighbours are listed, so longer bonds may be left out.", "The remaining notes are on the crystal's structure and ground state.", "The gap in r²SCAN is typically 20 to 30% too narrow, by our tests."], "caution": "Some of these results are doubtful; see the notes after them.", "values": {"stable_charges": null, "transition_levels": null}, "structure": {"cell": {"a": 11.845, "b": 3.27, "c": 5.734, "beta": 118.32}, "sites": [["Y", "2a", 0, 0, 0], ["Al", "2a", 0.236, 0, 0.8851], ["Al", "2a", 0.4981, 0, 0.4855], ["Al", "2a", 0.7509, 0, 0.4139], ["N", "2a", 0.0531, 0, 0.6809], ["N", "2a", 0.3038, 0, 0.2897], ["N", "2a", 0.5733, 0, 0.2668], ["N", "2a", 0.7878, 0, 0.784]], "relaxed_in": "r²SCAN", "starting_structure": "an ordered model of a disordered alloy, made by putting other elements into a structure from the Materials Project or the Crystallography Open Database and relaxing it with the learned potential PET-OMat"}, "ground_state": {"method": "r²SCAN", "program": "our DFT code", "energy_above_hull_meV_per_atom": 276, "magnetic_order": "none"}, "notes_on_the_results": {"notes": ["The defect's levels aren't settled, since at a charge of −4 the whole cell rearranged. Started from the same rearrangement, the perfect supercell gains nothing that matters in PBEsol, so the rearrangement is the defect's own, and reaches too far for this cell. The study goes on without counting those runs of the defect, so none of the numbers below is settled. That leaves no calculated state at a charge of −4, though one there may be stable. It may lie far lower, so any formation energy below may be far too high, and any charge beyond those that were calculated is a guess.", "VASP then relaxed the perfect cell and nine of the defect's structures in HSE06, on the same lattice. The perfect cell's atoms moved by up to 0.01 Å, which gained 0.02 eV, and the defect's structures were given the same moves beforehand. The valence-band top is the perfect cell's highest level, moved by r²SCAN's step from its k-point to the true top. The gap of 3.74 eV is HSE06's by our DFT code on r²SCAN's structure, plus the 0.03 eV by which relaxing widened it at the cell's k-point.", "As the Fermi level rises through the gap, the defect's charge goes from +4 to +2, then 0, then −1, then −2, then −3. (+4/+2) lies 0.24 eV above the valence-band top and 3.49 eV below the conduction-band bottom. It takes more than one electron at once, but there the charge +3 lies 0.04 eV higher, so near that a negative U isn't shown. (+2/0) lies 2.17 eV above the valence-band top and 1.57 eV below the conduction-band bottom. It takes more than one electron at once (negative U), and there the charge +1 lies 0.60 eV higher. (0/−1) lies 2.34 eV above the valence-band top and 1.40 eV below the conduction-band bottom. (−1/−2) lies 2.73 eV above the valence-band top and 1.01 eV below the conduction-band bottom. (−2/−3) lies 3.22 eV above the valence-band top and 0.52 eV below the conduction-band bottom.", "Counting from the valence-band top, the study from r²SCAN's energies, in HSE06's gap of 3.71 eV on r²SCAN's structure, has (+4/+3) at 0.41 eV; (+3/+2) at 0.42 eV; (+2/0) at 2.11 eV; (0/−1) at 2.30 eV; (−1/−2) at 2.74 eV; (−2/−3) at 3.24 eV.", "At a charge of +2, it has 6 N at 2.06 to 2.34 Å and 3 Al at 2.31 Å. At a charge of 0, with two unpaired electrons and 82% of the atoms' spin on one Ru, it has 2 N at 1.90 to 2.16 Å, and one Al atom has moved 1.1 Å away from it. At a charge of +4, it has 4 N at 1.89 to 2.18 Å, and one Al atom has moved 1.7 Å away from it. At a charge of −1, with one unpaired electron and 83% of the atoms' spin on one Ru, it has 2 N at 2.04 to 2.14 Å and 1 Al at 2.31 Å, and 2 N atoms have moved 0.8 Å off their sites. At a charge of −2, it has 2 N at 2.17 to 2.24 Å and 3 Al at 2.33 to 2.51 Å, and 2 N atoms have moved 0.9 Å off their sites.", "The defect's own relaxation in HSE06 gained 0.08 eV at +4, 0.03 eV at +3, 0.01 eV at +2, 0.03 eV at +1, 0.02 eV at 0, 0.02 eV at −1, 0.03 eV at −2 and 0.02 eV at −3.", "At a charge of −1 the defect can capture a hole from the valence-band top, which frees 2.34 eV. Its luminescence isn't settled, since its levels aren't, so these numbers are only for information. The atoms then rearrange, by 18.6 amu^½ Å in mass-weighted distance, and give 0.93 eV to phonons, so the emission peaks at 1.41 eV. Of that relaxation, 0.21 eV is the correction for the cell's size, mostly for the ions' polarisation beyond it. The motion and its forces are only those within the cell. An atom moves by 1.5 Å or more, so that distance is too long if a like site lies nearer. By the forces that set off that motion, the phonons' mean energy is 50 meV, and so the Huang–Rhys factor is 18. That makes the band 0.51 eV wide at half its height in the cold, and 0.59 eV at 300 K. The two states' parabolas cross 0.54 eV up, which is the classical barrier to capture without light. Any error in HSE06's gap passes into these energies.", "At a charge of +4 and −4 at least one starting structure didn't settle, or rearranged the whole cell, and is left out. Where Ru has a partly filled d or f shell, its levels are less sure, since its starting structures and spins come from semilocal functionals, and a hybrid too can misplace such a shell. That near the valence-band top, and at so high a charge, (+4/+2) may not lie in the gap at all, given the error of the correction for the cell's size.", "These further numbers aren't settled. A state at a charge of −4 isn't counted, since the whole cell rearranged before the hybrid's own relaxation. If it is counted, then by HSE06's own states, at +4, +3, +2, +1, 0, −1, −2, −3 and −4, the uncounted state at a charge of −4 misses being stable by 0.20 eV.", "No functional gave this defect settled charges or levels, so there are none to compare."]}, "run_times": {"this_property": ["Our DFT code, r²SCAN single point (8 atoms, 96 k-points): 4 s on 4 vCPUs (AMD EPYC).", "Our DFT code, HSE06 single point with band energies (8 atoms, 108 k-points, bands at 3 k-points): 39 s on 16 vCPUs (AMD EPYC).", "Our DFT code, r²SCAN single point with band energies (8 atoms, 225 k-points, bands at 4 k-points): 8 s on 4 vCPUs (AMD EPYC).", "Our DFT code, r²SCAN DFPT Γ-point phonons, permittivity and Born charges with their ground state (8 atoms, 96 k-points, further k-points of its own for the field's response): 10 s on 16 vCPUs (AMD EPYC).", "pydefect, finite-size charge corrections, 94 runs: 2 to 4 s each on 4 vCPUs (AMD EPYC), summing to 3.8 min.", "Its runs, timed or not, include those on the perfect crystal, and the semilocal search for the defect's structures."]}}